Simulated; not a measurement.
{"formula": "Cu2In2SeS3", "space_group": "C2", "property": "point defect", "of": {"defect": "interstitial H"}, "method": {"name": "r²SCAN supercell at one k-point, searched from several starting structures in PBEsol, corrected for its size, and set against HSE06's band edges", "program": "VASP 6.6.1, with our DFT code for the band edges and the permittivity, and pydefect 0.10.1 for the correction", "known_error": "Hydrogen's levels were 0.07 eV from measured ones on average in eight semiconductors; formation energies were 0.5 eV off for Schottky and Frenkel pairs, nearly all in halides, and a like calculation of neutral oxygen vacancies was 0.8 eV off."}, "notes": ["Charges from +1 to −1 were calculated, in a supercell of 48 atoms whose images lie 10.5 Å apart. There, at one mean-value k-point, away from Γ, VASP relaxed 14 defect structures with PBEsol, and then, with r²SCAN, the best at each charge that the defect held. A relaxation stops, often at its first step in the second functional, once it is predicted to gain under 4 meV more in the first or 8 meV in the second, and that gain is counted. One that runs out of steps may have up to 50 meV left. The size correction (after Kumagai and Oba) uses a static permittivity of 11.1 to 11.9 by axis, from our DFT code's perturbation theory with r²SCAN. That functional gives this crystal a direct gap of only 0.29 eV, so the permittivity is a rough one, from a coarse k-mesh that avoids the points of high symmetry.", "H₂ is taken as no richer than at 1000 K and 1 bar, and all else is at 0 K. Steam and hydrogen's other gaseous compounds are counted only as solids at 0 K, so in a crystal that hydrogen reduces easily the true formation energy is higher.", "The remaining notes are on the crystal's structure and ground state.", "r²SCAN puts Cu's and Ag's filled d levels too high, so such a compound's gap is typically 0.6 to 1.1 eV too narrow, and can close."], "caution": "Some of these results are doubtful; see the notes after them.", "structure": {"cell": {"a": 12.565, "b": 5.593, "c": 5.586, "beta": 116.28}, "sites": [["Cu", "4c", 0.1324, 0, 0.3984], ["In", "4c", 0.1263, 0.4805, 0.8717], ["Se", "2a", 0, 0.7727, 0], ["S", "2b", 0, 0.2086, 0.5], ["S", "4c", 0.25, 0.7368, 0.7243]], "relaxed_in": "r²SCAN", "starting_structure": "a calculated one from the Open Quantum Materials Database"}, "values": {"host_band_gap_eV": 1.09, "stable_charges": [1, -1], "further_charges_may_be_stable": true, "transition_levels": [{"charges": "+1/-1", "above_valence_band_eV": 1.07, "below_conduction_band_eV": 0.02}], "formation_energy_with_fermi_level_at_valence_band_top_eV": {"+1": 0.84, "-1": 2.97}, "formation_energy_with_fermi_level_in_mid_gap_eV": 1.38, "growth_for_these_energies": {"favours_the_defect": "most", "chemical_potentials_from_elements_at_0_K_eV": {"H": -0.71}, "in_equilibrium_with": ["H₂ gas at 1000 K and 1 bar"]}}, "ground_state": {"method": "r²SCAN", "program": "our DFT code", "energy_above_hull_meV_per_atom": 3, "magnetic_order": "none"}, "notes_on_the_results": {"notes": ["Aligned by the mean electrostatic potential, HSE06's valence-band top lies 0.66 eV below r²SCAN's, and its conduction-band bottom 0.12 eV above r²SCAN's, whose gap is 0.30 eV with the supercell's settings. Unless it is said below, a deep level stays put while those edges move, so its depth changes by that edge's shift.", "The level (+1/−1) takes more than one electron at once, but there the charge 0 lies 0.01 eV higher by a hydrogen-like estimate, so near that a negative U isn't shown.", "At a charge of +1, it has 1 S at 1.36 Å. At a charge of −1, it has 1 Cu at 1.90 Å and 2 In at 1.90 to 2.14 Å.", "The level (+1/−1) lies so near the conduction-band bottom that the charge −1 may not be stable. Only its likeliest places were calculated, so a lower one may have been missed. Only the nearest neighbours are listed, so longer bonds may be left out."]}, "run_times": {"this_property": ["Our DFT code, r²SCAN single point (8 atoms, 48 k-points): 8 s on 4 vCPUs (AMD EPYC).", "Our DFT code, HSE06 single point (8 atoms, 100 k-points): 77 s on 16 vCPUs (AMD EPYC).", "Our DFT code, r²SCAN single point with band energies (8 atoms, 135 k-points, bands at 4 k-points): 17 s on 4 vCPUs (AMD EPYC).", "Our DFT code, r²SCAN DFPT permittivity and Born charges with their ground state (8 atoms, 48 k-points): 1.9 min on 16 vCPUs (AMD EPYC).", "Our DFT code, r²SCAN DFPT Γ-point phonons with their ground state (8 atoms, 48 k-points): 12 min on 16 vCPUs (AMD EPYC).", "pydefect, finite-size charge corrections, 14 runs: 1 to 2 s each on 4 vCPUs (AMD EPYC), summing to 23 s.", "Its runs, timed or not, include those on the perfect crystal, and any on an element, but not those behind its hull of competing phases."]}}